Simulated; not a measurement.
{"formula": "Ca2Ni3IrSi4", "space_group": "P-4m2", "property": "electric field gradients and quadrupole couplings", "method": {"name": "r²SCAN", "program": "our DFT code", "known_error": "In our tests on 74 crystals, 83 quadrupole couplings of various elements lay typically 10% from the measured ones, and within 25% four times in five, though small ones can be far off."}, "notes": ["The gradients are for atoms at rest. Vzz is the tensor's principal value of largest size. A coupling is the size of eQVzz/h, for the isotope's tabulated quadrupole moment Q (Stone, IAEA, INDC(NDS)-0833, 2021). A site's number counts its element's sites in the structure's order. The gradients are calculated with harder PAW data than usual, which can change the gradients at elements other than Ir by about a tenth.", "Spin–orbit coupling is left out, which can move the gradients at and beside Ir. In our tests it moved some heavy elements' by next to nothing, and Bi's in Bi₂Se₃ by over half."], "caution": "Some of these results are doubtful; see the notes after them.", "values": {"sites": {"Ca": {"Vzz_1e21_V_per_m2": 0.86, "asymmetry": 0.27, "isotope": "43Ca", "quadrupole_coupling_size_MHz": 0.845, "highest_NQR_line_MHz": 0.18}, "Ni1": {"Vzz_1e21_V_per_m2": -1.97, "asymmetry": 0.0, "isotope": "61Ni", "quadrupole_coupling_size_MHz": 7.73, "highest_NQR_line_MHz": 3.87}, "Ni2": {"Vzz_1e21_V_per_m2": -1.64, "asymmetry": 0.15, "isotope": "61Ni", "quadrupole_coupling_size_MHz": 6.42, "highest_NQR_line_MHz": 3.22}, "Si1": {"Vzz_1e21_V_per_m2": -3.52, "asymmetry": 0.0}, "Si2": {"Vzz_1e21_V_per_m2": -3.39, "asymmetry": 0.0}, "Si3": {"Vzz_1e21_V_per_m2": 2.01, "asymmetry": 0.66}}}, "structure": {"cell": {"a": 3.925, "c": 9.883}, "sites": [["Ca", "2g", 0, 0.5, 0.2589], ["Ni", "1a", 0, 0, 0], ["Ni", "2g", 0, 0.5, 0.626], ["Ir", "1b", 0.5, 0.5, 0], ["Si", "1c", 0.5, 0.5, 0.5], ["Si", "1d", 0, 0, 0.5], ["Si", "2g", 0, 0.5, 0.8646]], "relaxed_in": "r²SCAN", "starting_structure": "a calculated one from the Alexandria database"}, "ground_state": {"method": "r²SCAN", "program": "our DFT code", "energy_above_hull_meV_per_atom": 10, "magnetic_order": "none"}, "notes_on_the_results": {"notes": ["By Löwdin's projections, Ir's d orbitals hold 8.11 electrons, and dxy + dx²−y² − (dxz + dyz)/2 − dz² is −0.11, with z along the axis of Vzz. These counts move charge from anions to cations, so they compare only between sites with like neighbours, and to about 0.03 electron. A positive imbalance makes Vzz more positive, but uneven p orbitals, which aren't counted, often outweigh it.", "The gradient at Ni1, Ni2 and Ir is less sure than the known error says. In our repeats of gradients over 0.3 × 10²¹ V/m² that passed our other checks, our DFT code's and VASP's sizes differed by over a quarter at 17 of 48 sites of Ni and 12 of 44 of Ir, against 4% of all others.", "At Ca, Ni1, Ni2, Si1, Si2 and Si3, a coarser mesh of k-points may change the gradient by up to a quarter, or by 0.04 × 10²¹ V/m² where it is small."]}, "run_times": {"this_property": ["Our DFT code, r²SCAN single point with electric field gradients (10 atoms, 2,700 k-points, 800 eV cutoff): 68 s on 16 vCPUs (AMD EPYC).", "Our DFT code, r²SCAN single point with electric field gradients (10 atoms, 1,280 k-points, 800 eV cutoff): 2.7 min on 4 vCPUs (AMD EPYC).", "Our DFT code, r²SCAN single point (10 atoms, 588 k-points): 42 s on 4 vCPUs (AMD EPYC).", "Together these used 32 vCPU-minutes."]}}